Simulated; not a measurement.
{"series": "Exchange of hydroxide, oxide or water for C₂H₅NO₂, to give M(IV) with 1 × acetohydroxamate, at a net charge of +2", "what_changes": "the element M", "about": "These values are gathered from the members' own records, and the series may have further members that aren't given here. A pair of members is compared in the methods that have both. The methods disagree on it if two put it in opposite orders, each by more than any stated margin, and it's otherwise too close to tell if one is within that margin. Signs are counted likewise. A percentage is null where the mean size is within the margin. Agreement between methods doesn't show that they're right.", "quantities": [{"quantity": "log₁₀ K of exchange, with 12 outer waters", "methods_and_checks": ["Single points in def2-TZVPD and SMD water, with any CCSD(T) in a local approximation (DLPNO) and near its basis limit, on B3LYP-D4's structures and vibrations of the lowest forms that a learned potential proposed, at 25 °C. Any CCSD(T) has ωB97M-V's outer waters. All methods share their arrangements, which scatter by about 6 kJ/mol a solute, so small differences between members may be chance. We found too few measured constants of this sort to check it. As a rough guide, this is the check of our binding constants. Against 553 binding constants that were measured, or follow from measured constants, ωB97M-V's values with 12 outer waters were 2.5 powers of ten off on average (50% of their mean size), with a mean error of +1.8.", {"for": ["Ti"], "about": "The local approximation can err more for a metal's oxo ions than for other species. On seven such reactions it was within 0.04 eV of canonical CCSD(T) for four, and off by 1.0, 2.2 and 2.3 powers of ten for the rest, the last being for HMnO₄'s pKa with no outer waters, which it puts at −2.0 against the canonical −4.3 (about 50% off)."}], "members": [{"member": "Ti", "note": "[TiO(H₂O)₅]²⁺ + C₂H₅NO₂ ⇌ [Ti(C₂H₄NO₂)(OH)(H₂O)₃]²⁺ + 2 H₂O.", "ωB97M-V": 5.5, "PBE0-D3(BJ)": 6.6, "r²SCAN-D4": 8.3}, {"member": "Zr", "note": "[Zr(OH)₂(H₂O)₆]²⁺ + C₂H₅NO₂ ⇌ [Zr(C₂H₄NO₂)(OH)(H₂O)₄]²⁺ + 3 H₂O.", "ωB97M-V": 6.5, "PBE0-D3(BJ)": 10.8, "r²SCAN-D4": 8.2, "CCSD(T)": 8.4}, {"member": "Hf", "note": "[Hf(OH)₂(H₂O)₆]²⁺ + C₂H₅NO₂ ⇌ [Hf(C₂H₄NO₂)(OH)(H₂O)₄]²⁺ + 3 H₂O.", "ωB97M-V": 8.5, "PBE0-D3(BJ)": 10.9, "r²SCAN-D4": 8.8, "CCSD(T)": 10.6}]}, {"quantity": "log₁₀ K of exchange, with no outer waters", "methods_and_checks": ["Single points in def2-TZVPD and SMD water, with any CCSD(T) in a local approximation (DLPNO) and near its basis limit, on B3LYP-D4's structures and vibrations of the lowest forms that a learned potential proposed, at 25 °C. Each species' form was chosen by ωB97M-V, allowing for outer waters, and so needn't be its lowest without them, or in another method. We found too few measured constants of this sort to check it. As a rough guide, this is the check of our binding constants. Against 553 binding constants that were measured, or follow from measured constants, ωB97M-V's values with no outer waters were 9.3 powers of ten off on average (185% of their mean size), with a mean error of +9.3.", {"for": ["Ti"], "about": "The local approximation can err more for a metal's oxo ions than for other species. On seven such reactions it was within 0.04 eV of canonical CCSD(T) for four, and off by 1.0, 2.2 and 2.3 powers of ten for the rest, the last being for HMnO₄'s pKa with no outer waters, which it puts at −2.0 against the canonical −4.3 (about 50% off)."}], "members": [{"member": "Ti", "note": "[TiO(H₂O)₅]²⁺ + C₂H₅NO₂ ⇌ [Ti(C₂H₄NO₂)(OH)(H₂O)₃]²⁺ + 2 H₂O.", "ωB97M-V": 3.7, "PBE0-D3(BJ)": 5.5, "r²SCAN-D4": 7.1, "LC-ωPBE-D3(BJ)": 3.3}, {"member": "Zr", "note": "[Zr(OH)₂(H₂O)₆]²⁺ + C₂H₅NO₂ ⇌ [Zr(C₂H₄NO₂)(OH)(H₂O)₄]²⁺ + 3 H₂O.", "ωB97M-V": 12.4, "PBE0-D3(BJ)": 13.8, "r²SCAN-D4": 12.0, "LC-ωPBE-D3(BJ)": 14.2, "CCSD(T)": 14.2}, {"member": "Hf", "note": "[Hf(OH)₂(H₂O)₆]²⁺ + C₂H₅NO₂ ⇌ [Hf(C₂H₄NO₂)(OH)(H₂O)₄]²⁺ + 3 H₂O.", "ωB97M-V": 12.2, "PBE0-D3(BJ)": 13.6, "r²SCAN-D4": 11.6, "LC-ωPBE-D3(BJ)": 14.0, "CCSD(T)": 14.3}]}, {"quantity": "the product's shortest bond from the centre to that ligand, in Å", "methods_and_checks": ["B3LYP-D4 in C-PCM water, with no outer waters. Each species' form was chosen by ωB97M-V, allowing for outer waters, and so needn't be its lowest without them, or in another method."], "members": [{"member": "Ti", "note": "In [Ti(C₂H₄NO₂)(OH)(H₂O)₃]²⁺.", "B3LYP-D4": 1.914}, {"member": "Zr", "note": "In [Zr(C₂H₄NO₂)(OH)(H₂O)₄]²⁺.", "B3LYP-D4": 2.117}, {"member": "Hf", "note": "In [Hf(C₂H₄NO₂)(OH)(H₂O)₄]²⁺.", "B3LYP-D4": 2.121}]}]}